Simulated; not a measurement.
{"formula": "CoTiS2", "space_group": "Pnma", "property": "electric field gradients and quadrupole couplings", "method": {"name": "r²SCAN", "program": "dft", "known_error": "In our tests on 74 crystals, none a known magnet or with a U, 83 quadrupole couplings lay typically 10% from the measured ones, but small ones can be far off, and in four salts with nearly degenerate d orbitals Fe's Mössbauer splittings were mostly 1.6 to 3 times too large."}, "notes": ["The gradients are for atoms at rest. Vzz is the tensor's principal value of largest size. A coupling is the size of eQVzz/h, for the isotope's tabulated quadrupole moment Q (Stone, IAEA, INDC(NDS)-0833, 2021). A site's number counts its element's sites in the structure's order.", "The remaining notes are on the crystal's structure and ground state.", "Without a U, r²SCAN can turn an insulating sulfide or selenide with moments into a metal, as r²SCAN did GaV₄S₈ in our tests, though most such metals had no gap in HSE06 either.", "r²SCAN can give a metal moments that are too large, or that the real one lacks, and can choose the wrong order.", "r²SCAN puts the magnetic metals Cr, Fe and Co too low in energy beside many of their compounds, so this crystal's energy above the hull may be too high."], "caution": "Some of these results are doubtful; see the notes after them.", "structure": {"cell": {"a": 5.669, "b": 3.372, "c": 12.822}, "sites": [["Co", "4c", 0.1251, 0.25, 0.1405], ["Ti", "4c", 0.2092, 0.25, 0.9365], ["S", "4c", 0.174, 0.25, 0.5723], ["S", "4c", 0.2671, 0.25, 0.3051]], "relaxed_in": "r²SCAN", "starting_structure": "a calculated one from the Alexandria database"}, "values": {"sites": {"Co": {"Vzz_1e21_V_per_m2": -5.75, "asymmetry": 0.2, "isotope": "59Co", "quadrupole_coupling_size_MHz": 58.4, "highest_NQR_line_MHz": 12.5}, "Ti": {"Vzz_1e21_V_per_m2": 4.58, "asymmetry": 0.44, "isotope": "49Ti", "quadrupole_coupling_size_MHz": 27.4, "highest_NQR_line_MHz": 5.75}, "S1": {"Vzz_1e21_V_per_m2": -3.16, "asymmetry": 0.63, "isotope": "33S", "quadrupole_coupling_size_MHz": 5.31, "highest_NQR_line_MHz": 2.83}, "S2": {"Vzz_1e21_V_per_m2": 4.56, "asymmetry": 0.37, "isotope": "33S", "quadrupole_coupling_size_MHz": 7.65, "highest_NQR_line_MHz": 3.91}}}, "ground_state": {"method": "r²SCAN", "program": "dft", "energy_above_hull_meV_per_atom": 131, "magnetic_order": "antiferromagnetic"}, "notes_on_the_results": {"notes": ["By Löwdin's projections, Co's d orbitals hold 7.86 electrons, and dxy + dx²−y² − (dxz + dyz)/2 − dz² is −0.17, with z along the axis of Vzz. These counts move charge from anions to cations, so they compare only between sites with like neighbours, and to about 0.03 electron. A positive imbalance makes Vzz more positive, but uneven p orbitals, which aren't counted, often outweigh it.", "At Ti, S1 and S2, a coarser mesh of k-points may change the gradient by up to a quarter, or by 0.04 × 10²¹ V/m² where it is small.", "The gradients are those of the magnetic state, whose order, uneven filling of the orbitals or slight distortion can give a site a gradient or an asymmetry that the structure's symmetry forbids. Where it makes a site's atoms differ, the largest is given. Vzz runs from −5.75 to −4.69 at Co, from +4.20 to +4.58 at Ti and from +4.37 to +4.56 at S2. An NQR line leaves out the hyperfine field of that order, which would split it.", "The remaining notes are on the crystal's structure and ground state.", "In its magnetic order, a distortion strains the crystal by up to 0.2% and shifts atoms by up to 0.01 Å, which is averaged out in the structure that is given."]}, "run_times": {"this_property": ["r²SCAN single point with electric field gradients, 2 runs (32 atoms, spin-polarised): 41 s (108 k-points) and 97 s (192 k-points) on 16 vCPUs (AMD EPYC).", "r²SCAN single point (32 atoms, 192 k-points, spin-polarised): 2.4 min on 16 vCPUs (Intel Xeon).", "Together these used 76 vCPU-minutes."]}}